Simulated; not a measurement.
{"material": "amorphous Al₅₉Ti₃₁Si₁₀ oxide", "family": "optical oxide films and glasses", "design": {"base": "Al", "second": "Ti", "second_percent": 31, "third": "Si", "third_percent": 10, "fourth": null, "fourth_percent": 0}, "nominal_atomic_percent": {"Al": 21.81, "O": 63.03, "Si": 3.7, "Ti": 11.46}, "method": "One cell of this glass, which learned potentials quenched from the melt and DFT then relaxed. One cell's values scatter about the glass's. Springs kept the hot anions from pairing. So fast a quench leaves more disorder than a real glass has, and the composition may really crystallise or unmix. VASP then calculated the cells in r²SCAN+rVV10 at one k-point, without spin. A cell counts as relaxed if no force is over 0.15 eV/Å. A learned potential proposes how the ions follow a strain or a field, and directions in which it slides are pinned. That can leave one cell's modulus a fifth too high. The moduli are Voigt's averages, an upper bound. Neighbours are counted within 1.32 times the cation's usual distance to its three nearest anions, and their means are over the cations. The mean bond length averages each kind of bond's median. The formation energy is from the elements' crystals and molecules, whose runs had their own cutoff and k-meshes, with no correction. The electrons' responses are plain r²SCAN's. The spectrum is of independent electrons on a finer mesh, with the empty bands raised by HSE06's shift. Tauc's line is fitted where α is 30,000 to 200,000 per cm, and no gap is given where it ends well below the cells' lowest transitions. The index is at 633 nm, from ε∞ in a finite field, with that spectrum's dispersion.", "check_against_measurements": {"summary": "Against measurements on dense films and bulk glasses of oxides and oxynitrides, this method's mean error, and its root-mean-square error in a change, were: density 1% low and 5% (45 cases); Young's modulus 18% low and 21% (29 cases); index 1% high and 3% (34 cases); dielectric constant κ 3% low and 37% (76 cases); Tauc gap 13% low and 23% (31 cases, and 1 with no value). Over amorphous materials of all sorts, they were 1% high and 2% for 50 bond lengths, and 1% high and 13% for 53 coordination numbers. No formation energy or thermal conductivity was compared.", "properties": {"density": {"bar": "met", "least_change_taken_as_resolved": "12%"}, "Young's modulus": {"bar": "missed, with an error in a change of 21% (23% among films), against a bar of 11% and 64% for predicting no change", "least_change_taken_as_resolved": "26%"}, "refractive index": {"bar": "missed, with an error in a change of 4.1% among films, against a bar of 3.5% and 19% for predicting no change", "least_change_taken_as_resolved": "7%"}, "dielectric constant κ": {"bar": "missed, with an error in a change of 37% (45% among films), against a bar of 15% and 90% for predicting no change", "least_change_taken_as_resolved": "57%"}, "Tauc gap": {"bar": "missed, with an error in a change of 23%, against a bar of 9% and 39% for predicting no change", "least_change_taken_as_resolved": "26%"}, "mean bond length": {"bar": "missed, with an error in a change of 2.7% among films, against a bar of 2% and 22% for predicting no change", "least_change_taken_as_resolved": "4%"}, "mean coordination number": {"bar": "missed, with an error in a change of 13% (15% among films), against a bar of 10% and 69% for predicting no change", "least_change_taken_as_resolved": "17%"}}}, "atoms_in_the_cell": {"Al": 22, "O": 63, "Si": 4, "Ti": 11}, "density_g_per_cm3": 3.332, "youngs_modulus_gpa": 133.428, "mean_coordination": 4.838, "mean_bond_length_angstrom": 1.842, "formation_energy_ev_per_atom": -3.201, "static_dielectric_constant": 12.244, "refractive_index": 1.893, "tauc_gap_ev": 4.318, "bulk_modulus_gpa": 105.714, "shear_modulus_gpa": 51.731, "electronic_dielectric_constant": 3.461, "hse06_gap_between_levels_at_gamma_ev": 4.061, "failures": [], "structure_from_the_learned_potential": {"cubic_cell_side_angstrom": 10.37, "positions_angstrom": {"Al": [[8.639, 8.464, 4.41], [6.702, 9.725, 2.758], [7.782, 9.636, 0.216], [10.122, 8.405, 9.286], [10.191, 0.295, 4.081], [5.085, 1.847, 3.702], [7.094, 6.695, 2.163], [7.676, 1.423, 5.167], [4.964, 0.488, 6.585], [5.99, 8.429, 8.51], [5.652, 8.395, 5.782], [6.323, 4.609, 10.085], [8.743, 5.566, 10.122], [4.917, 5.85, 4.076], [10.335, 2.642, 5.797], [3.718, 9.628, 3.614], [2.306, 6.88, 2.362], [6.932, 5.641, 7.264], [3.253, 6.982, 6.664], [9.489, 3.045, 2.737], [10.368, 9.309, 1.788], [1.38, 8.286, 4.862]], "O": [[0.607, 1.362, 6.878], [9.978, 9.362, 7.779], [2.36, 0.143, 8.304], [7.409, 9.476, 8.844], [4.565, 9.743, 5.113], [2.945, 0.802, 0.392], [4.436, 1.672, 7.928], [9.969, 5.315, 1.247], [6.856, 8.565, 4.415], [7.104, 3.063, 4.71], [6.905, 0.535, 1.135], [5.416, 8.218, 10.131], [4.709, 1.93, 5.454], [9.609, 1.958, 4.192], [7.355, 5.514, 0.907], [2.764, 3.421, 7.64], [2.114, 8.293, 6.453], [4.557, 7.0, 5.4], [9.13, 9.626, 3.052], [6.426, 2.888, 10.198], [1.442, 7.99, 9.41], [4.705, 5.11, 0.115], [7.943, 5.324, 5.911], [2.913, 3.247, 2.801], [3.597, 5.614, 2.929], [6.581, 0.801, 3.783], [6.547, 7.369, 7.169], [5.426, 2.696, 2.166], [1.329, 5.789, 3.613], [7.291, 8.494, 1.52], [6.568, 5.395, 3.67], [0.99, 2.389, 9.31], [5.552, 4.487, 7.284], [1.183, 10.059, 5.015], [9.59, 9.514, 0.244], [0.583, 2.893, 1.735], [8.778, 1.215, 8.97], [9.135, 4.51, 3.718], [9.13, 7.078, 9.477], [8.74, 2.191, 6.653], [6.774, 0.606, 6.583], [4.173, 4.387, 5.024], [1.502, 5.254, 8.958], [8.122, 2.673, 1.841], [2.135, 5.488, 0.964], [4.92, 9.39, 2.278], [2.744, 3.169, 0.316], [3.514, 0.948, 3.178], [2.185, 5.585, 6.317], [0.938, 0.325, 2.435], [3.735, 6.814, 8.327], [10.162, 7.649, 4.762], [8.847, 10.192, 5.419], [1.398, 3.193, 4.935], [2.643, 8.216, 3.61], [7.416, 5.202, 8.86], [4.979, 9.238, 7.358], [0.645, 7.687, 2.018], [8.481, 7.033, 3.168], [5.394, 6.984, 2.288], [9.547, 3.988, 9.667], [3.265, 7.699, 1.023], [0.171, 3.957, 7.078]], "Si": [[1.624, 4.593, 7.47], [7.673, 4.551, 4.551], [6.728, 2.197, 1.239], [4.84, 8.095, 1.242]], "Ti": [[1.188, 10.033, 7.018], [9.768, 2.63, 8.434], [8.384, 0.218, 7.498], [2.273, 1.61, 1.867], [2.457, 4.369, 4.228], [4.414, 3.325, 6.7], [2.617, 6.752, 9.71], [0.889, 4.035, 0.257], [2.878, 1.672, 9.082], [3.689, 4.365, 1.376], [10.041, 6.194, 2.877]]}}, "structure_relaxed_by_dft": {"cubic_cell_side_angstrom": 10.375, "positions_angstrom": {"Al": [[8.646, 8.456, 4.424], [6.722, 9.713, 2.777], [7.776, 9.613, 0.219], [10.119, 8.412, 9.283], [10.188, 0.287, 4.09], [5.089, 1.833, 3.696], [7.099, 6.683, 2.176], [7.682, 1.425, 5.162], [4.962, 0.495, 6.589], [5.997, 8.432, 8.512], [5.654, 8.404, 5.787], [6.339, 4.59, 10.103], [8.744, 5.568, 10.12], [4.924, 5.882, 4.053], [10.339, 2.642, 5.802], [3.726, 9.628, 3.61], [2.301, 6.892, 2.357], [6.94, 5.649, 7.268], [3.263, 6.982, 6.676], [9.503, 3.034, 2.748], [10.36, 9.311, 1.792], [1.393, 8.295, 4.874]], "O": [[0.587, 1.352, 6.877], [9.976, 9.363, 7.781], [2.356, 0.16, 8.312], [7.419, 9.473, 8.848], [4.575, 9.751, 5.109], [2.903, 0.832, 0.401], [4.423, 1.687, 7.916], [9.986, 5.331, 1.231], [6.865, 8.567, 4.427], [7.111, 3.065, 4.72], [6.922, 0.514, 1.139], [5.447, 8.197, 10.138], [4.703, 1.933, 5.444], [9.606, 1.95, 4.203], [7.366, 5.504, 0.916], [2.758, 3.432, 7.637], [2.121, 8.296, 6.467], [4.556, 7.009, 5.404], [9.122, 9.618, 3.062], [6.467, 2.868, 10.19], [1.439, 8.024, 9.407], [4.728, 5.094, 0.138], [7.968, 5.326, 5.924], [2.934, 3.254, 2.802], [3.585, 5.629, 2.93], [6.593, 0.799, 3.782], [6.548, 7.373, 7.167], [5.446, 2.676, 2.162], [1.328, 5.785, 3.603], [7.296, 8.473, 1.534], [6.581, 5.401, 3.68], [0.98, 2.414, 9.305], [5.553, 4.509, 7.251], [1.18, 10.063, 5.024], [9.583, 9.503, 0.245], [0.595, 2.912, 1.752], [8.791, 1.204, 8.97], [9.139, 4.508, 3.711], [9.15, 7.067, 9.458], [8.74, 2.2, 6.651], [6.774, 0.618, 6.581], [4.183, 4.401, 5.005], [1.49, 5.262, 8.97], [8.147, 2.651, 1.842], [2.13, 5.51, 0.972], [4.934, 9.389, 2.282], [2.731, 3.208, 0.302], [3.513, 0.942, 3.175], [2.18, 5.598, 6.321], [0.911, 0.328, 2.448], [3.72, 6.798, 8.345], [10.181, 7.65, 4.755], [8.852, 10.194, 5.428], [1.391, 3.192, 4.932], [2.643, 8.223, 3.609], [7.408, 5.201, 8.865], [4.985, 9.248, 7.364], [0.644, 7.694, 2.013], [8.49, 7.026, 3.18], [5.399, 6.988, 2.322], [9.54, 3.993, 9.673], [3.276, 7.696, 1.022], [0.172, 3.951, 7.082]], "Si": [[1.616, 4.606, 7.476], [7.683, 4.551, 4.56], [6.751, 2.176, 1.236], [4.852, 8.093, 1.244]], "Ti": [[1.192, 10.036, 7.034], [9.75, 2.634, 8.436], [8.39, 0.222, 7.487], [2.251, 1.618, 1.886], [2.462, 4.375, 4.232], [4.413, 3.332, 6.686], [2.589, 6.763, 9.721], [0.882, 4.054, 0.25], [2.856, 1.709, 9.075], [3.674, 4.38, 1.378], [10.046, 6.196, 2.884]]}}, "run_times": ["melt and quench on the learned potential PET-MAD-S 1.6 (with VASP's single points, to correct its pressure), 6 runs (100 to 103 atoms): 3,008 to 3,181 s each on 4 vCPUs (Intel Xeon).", "r²SCAN+rVV10 relaxation in VASP, 6 runs (100 to 103 atoms): 377 to 1,950 s each on 16 vCPUs (AMD EPYC, Intel Xeon).", "r²SCAN response to a field in VASP, 4 runs (100 to 103 atoms): 650 to 1,334 s each on 16 vCPUs (AMD EPYC, Intel Xeon).", "r²SCAN+rVV10 force constants in VASP, 4 runs (100 to 103 atoms): 459 to 745 s each on 16 vCPUs (AMD EPYC, Intel Xeon).", "r²SCAN+rVV10 elastic constants in VASP, 6 runs (100 to 103 atoms): 640 to 1,030 s each on 16 vCPUs (AMD EPYC, Intel Xeon).", "HSE06 levels in VASP, 4 runs (100 to 103 atoms): 133 to 236 s each on 16 vCPUs (AMD EPYC, Intel Xeon).", "r²SCAN optical spectrum in VASP, 4 runs (100 to 103 atoms): 321 to 636 s each on 16 vCPUs (Intel Xeon)."]}